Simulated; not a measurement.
{"formula": "SrNiRuB2", "space_group": "I-4m2", "property": "relaxed structure and formation energy", "method": {"name": "r²SCAN", "program": "dft", "known_error": "On alloys and other crystals with few anions or none in our tests, it missed measured formation enthalpies by 0.05 eV per atom and volumes by 1.5% on average. Its competing phases and elements may have used any of our builds. Put on one zero, their energies agreed within 0.13 meV per atom in nine of ten, but about one magnetic run in fifty ended in another state."}, "notes": ["A learned potential took the relaxation's first steps, and DFT finished it. No distortion of lower symmetry was looked for, except any that an order of spins or orbitals brings, so the crystal may be unstable against one.", "The hull is built from a list of measured and predicted phases of these elements, in the same method. Most of those were relaxed by a learned potential and then loosely by DFT, which in a few left the potential's cell as it was.", "In our tests the cohesive energies of 22 transition metals missed by 0.4 eV per atom on average, and a compound carries its elements' errors in proportion.", "The states at the Fermi level are averaged over about 0.1 eV.", "Our list of phases has no other structure of this formula, so none was compared."], "values": {"formation_energy_eV_per_atom": -0.424, "energy_above_hull_meV_per_atom": 0, "cohesive_energy_eV_per_atom": 5.45, "band_gap_eV": 0.0, "states_at_fermi_level_per_eV_per_atom": 0.12, "unenhanced_sommerfeld_coefficient_mJ_per_K2_per_mol_of_atoms": 0.29, "density_g_per_cm3": 5.94, "volume_Å3_per_atom": 15.05, "magnetic_order": "none", "dimensions_of_bonding": 3, "is_polar": false, "nearest_neighbours_Å": {"Ni–B": 2.04, "Ru–B": 2.04, "Sr–B": 3.24}, "neighbours": {"Sr": "10 B (8 at 3.24 and 2 at 3.50 Å), 4 Ni at 3.27 Å, 4 Ru at 3.27 Å and 4 Sr at 3.74 Å", "Ni": "4 B at 2.04 Å, 4 Ru at 2.65 Å and 4 Sr at 3.27 Å", "Ru": "4 B at 2.04 Å, 4 Ni at 2.65 Å and 4 Sr at 3.27 Å", "B": "2 Ni at 2.04 Å, 2 Ru at 2.04 Å and 4 Sr at 3.24 Å"}, "shortest_distances_of_other_pairs_Å": {"Ni–Ni": 3.74, "Ru–Ru": 3.74}, "lowest_mixture_of_other_formulas": [{"formula": "SrNi2B2", "space_group": "Cmcm", "share_of_atoms": 0.5, "formation_energy_eV_per_atom": -0.393, "structure_is_by_analogy": true}, {"formula": "SrRu2B2", "space_group": "I4/mmm", "share_of_atoms": 0.5, "formation_energy_eV_per_atom": -0.405, "structure_is_from": "Alexandria"}], "energy_above_that_mixture_meV_per_atom": -25}, "structure": {"cell": {"a": 3.745, "c": 10.732}, "sites": [["Sr", "2a", 0, 0, 0], ["Ni", "2c", 0, 0.5, 0.25], ["Ru", "2d", 0, 0.5, 0.75], ["B", "4e", 0, 0, 0.3263]], "relaxed_in": "r²SCAN", "before_relaxation": {"source": "a guess, made by putting other elements into another crystal's structure, and relaxing or resizing it with learned potentials", "space_group": "I-4m2", "cell": {"a": 3.764, "c": 10.721}, "sites": [["Sr", "2a", 0, 0, 0], ["Ni", "2c", 0, 0.5, 0.25], ["Ru", "2d", 0, 0.5, 0.75], ["B", "4e", 0, 0, 0.3243]]}}, "notes_on_the_results": {"notes": ["The formation energy is relative to fcc Sr (ferromagnetic in r²SCAN, unlike the real metal; the moments lower that metal by about 8 meV per Sr atom), ferromagnetic fcc Ni, hcp Ru and α-rhombohedral B.", "The relaxed crystal is itself among the listed phases, one built by analogy with a form of CaNiRuB₂.", "No lower state came from starting with parallel spins.", "It has no gap, as the valence and conduction bands overlap, by at least 0.45 eV."]}, "run_times": {"relaxation_and_ground_state": ["The learned potential PET-OMat, first guess at the structure, which DFT may not use (5 atoms): 8 s on 4 vCPUs (AMD EPYC).", "r²SCAN single point, 5 runs (5 atoms): from 6 s (576 k-points, light settings) to 11 s (1,200 k-points) on 4 vCPUs (AMD EPYC), summing to 44 s.", "r²SCAN relaxation (5 atoms, 512 k-points, 5 steps): 12 s on 4 vCPUs (AMD EPYC).", "r²SCAN single point with band energies, 3 runs (5 atoms, 576 k-points): from 8 s (bands at 10 k-points) to 15 s (bands at 256 k-points) on 4 vCPUs (AMD EPYC), summing to 34 s.", "r²SCAN single point with band energies (5 atoms, 576 k-points, bands at 846 k-points): 9 s on 16 vCPUs (AMD EPYC).", "Together these used 8.9 vCPU-minutes."]}}